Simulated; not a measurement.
{"formula": "CdS", "space_group": "F-43m", "property": "lattice thermal conductivity", "of": {"temperature_K": 600}, "method": {"name": "the phonons' Boltzmann equation with three-phonon, four-phonon and isotope scattering, and wave-like tunnelling between branches, on forces from r²SCAN", "program": "The DFT code, phono3py 4.13 and FourPhonon 1.3, with our own scripts for the force constants", "known_error": "In our tests near 300 K, some in PBEsol, crystals that were too anharmonic for this method or had imaginary modes came out at 0.3 to 4 times the measured value."}, "notes": ["Wavevectors q are in the reciprocal axes of the conventional cell.", "The remaining notes are on the crystal's structure and ground state.", "The gap in r²SCAN is typically 20 to 30% too narrow, by our tests."], "caution": "Some of these results are doubtful; see the notes after them.", "structure": {"cell": {"a": 5.878}, "sites": [["Cd", "4a", 0, 0, 0], ["S", "4c", 0.25, 0.25, 0.25]], "relaxed_in": "r²SCAN", "starting_structure": "a measured one from the Crystallography Open Database"}, "values": {"conductivity_W_per_m_K": null}, "ground_state": {"method": "r²SCAN", "program": "dft", "energy_above_hull_meV_per_atom": 0, "magnetic_order": "none"}, "notes_on_the_results": {"notes": ["The conductivity isn't settled at 600 K, since in displacements as large as thermal motion's the cubic forces are 34.2% of the harmonic ones, and we trust this perturbation theory only up to 30%. The fitted force constants give no imaginary phonon.", "The solution itself came to 5.62 W/(m K), as a mean over directions. That and the figures below may be far off, and count as no values. In our tests, crystals that were too anharmonic mostly came out at 0.4 to 0.9 times their measured conductivities, but CuI at 4 times. The force constants were fitted to the forces in 76 randomly displaced supercells, with Born charges found by perturbation theory with r²SCAN.", "The heat capacity is 1.60 MJ/(m³ K). In displacements as large as classical thermal motion's, the cubic forces are 34% of the harmonic ones. The strongest bonds set that figure, which says little of a loosely held atom. Over all the modes, most of which carry little heat, the phonons' widths are on average 2.4% of their frequencies, and would be 0.9% without four-phonon scattering. Four-phonon collisions make 48% of the scattering of those that carry the heat.", "Half of the heat is carried by phonons below 37 cm⁻¹, and nine tenths below 76, in a spectrum that reaches 296 and whose widest gap runs from 146 to 228. Half is carried by free paths of over 60 nm, in modes that hold 1.2% of the heat capacity. Half is carried by phonons that are faster than 1.9 km/s, and half by those that live longer than 27 ps. These medians follow whichever modes still carry the heat, so more scattering can raise them.", "By frequency, in steps of 20 cm⁻¹ from zero, the shares of the heat are 12, 43, 25, 11, 3 and 2%, with 4% above 120. By branch, counted from the lowest at each wavevector, they are 23, 35, 39, 1, 1 and 0%.", "These are the 8 modes with the largest shares of the heat on this mesh of 9,261 wavevectors, each with its number of equivalent wavevectors, its frequency, speed and lifetime, and their joint share: branch 3 at q = (1/21, 1/21, 1/21), ×8, 22 cm⁻¹, 4.6 km/s, 130 ps, 6.2%; branch 3 at q = (1/7, 1/21, 1/21), ×24, 37 cm⁻¹, 4.2 km/s, 58 ps, 5.0%; branch 3 at q = (2/21, 0, 0), ×6, 21 cm⁻¹, 4.0 km/s, 170 ps, 4.4%; branch 3 at q = (2/21, 2/21, 0), ×12, 32 cm⁻¹, 4.1 km/s, 93 ps, 4.2%; branch 2 at q = (1/7, 1/7, 1/21), ×24, 26 cm⁻¹, 2.6 km/s, 74 ps, 2.2%; branch 3 at q = (1/7, 1/7, 1/21), ×24, 50 cm⁻¹, 4.1 km/s, 22 ps, 1.6%; branch 1 at q = (1/7, 1/21, 1/21), ×24, 17 cm⁻¹, 1.9 km/s, 83 ps, 1.5%; branch 3 at q = (4/21, 2/21, 0), ×24, 49 cm⁻¹, 3.9 km/s, 22 ps, 1.5%. The modes nearest Γ also stand for the longer waves that the mesh misses, so their shares, and those of the lowest frequencies, depend on the mesh. The four-phonon rates are sampled at random, so the lifetime and share of a mode that is scattered mostly that way can be far off.", "It would be 116% higher without four-phonon scattering, 2% higher with one isotope of each element, and 1% lower by relaxation times, which treat every collision as resisting the flow. The rise without four-phonon scattering is more than those collisions' share suggests, partly since it rests on modes with little other scattering, which are sampled coarsely. Tunnelling between modes gives 2% of it, or 0.10 W/(m K), which is left out of the shares of the heat above. Tunnelling isn't calculated again for any figure in grains, with one isotope or without four-phonon scattering. Our own correction for the longest sound waves, which phono3py's mesh samples poorly, gives 9% of the conductivity. In grains of 100 nm, whose walls scatter every phonon, it is 3.25 W/(m K), or 58% as much.", "A separate calculation of its harmonic spectrum, by frozen waves, found no imaginary mode at its own wavevectors."]}, "run_times": {"this_property": ["Drawing of randomly displaced supercells: 1 s on 4 vCPUs (AMD EPYC).", "r²SCAN single point, 70 runs: from 8 s (16 atoms, 12 k-points) to 27 s (32 atoms, 9 k-points) on 4 vCPUs (AMD EPYC), summing to 20 min.", "r²SCAN single point, 10 runs: from 6 s (26 atoms, 18 k-points) to 26 s (30 atoms, 32 k-points) on 16 vCPUs, summing to 3.0 min.", "r²SCAN DFPT permittivity and Born charges with their ground state (2 atoms, 7×7×7 k-mesh, 8×8×8 k-mesh for the field's response in a reduced basis): 16 s on 4 vCPUs (AMD EPYC).", "phono3py and FourPhonon, phonon Boltzmann transport with three-phonon scattering and randomly sampled four-phonon processes, after a fit of force constants to given forces (2 atoms, 9,261 three-phonon q-points): 1.7 min on 16 vCPUs (AMD EPYC).", "Together these used 2.6 vCPU-hours."]}}